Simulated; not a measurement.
{"formula": "La2Ir4CuGa3", "space_group": "P-4m2", "property": "relaxed structure and formation energy", "method": {"name": "r²SCAN", "program": "our DFT code", "known_error": "On alloys and other crystals with few anions or none in our tests, it missed measured formation enthalpies by 0.05 eV per atom and volumes by 1.5% on average. Its competing phases and elements may have used any of our builds. Put on one zero, their energies agreed within 0.13 meV per atom in nine of ten, but about one magnetic run in fifty ended in another state."}, "notes": ["A learned potential took the relaxation's first steps, and DFT finished it. No distortion of lower symmetry was looked for, except any that an order of spins or orbitals brings, so the crystal may be unstable against one.", "The values with spin–orbit coupling rest on a further run, with no atom moved. All the others leave it out. In our tests on six compounds, our DFT code and VASP differed by 0.01 eV per atom on average in the coupling's effect on the formation energy.", "The hull is built from a list of measured and predicted phases of these elements, in the same method. Most of those were relaxed by a learned potential and then loosely by DFT, which in a few left the potential's cell as it was.", "In our tests the cohesive energies of 22 transition metals missed by 0.4 eV per atom on average, and a compound carries its elements' errors in proportion.", "The states at the Fermi level are averaged over about 0.1 eV.", "A label such as Ir1 counts that element's sites, in the structure's order.", "The formation energy is relative to double hcp La, fcc Ir, fcc Cu and α-Ga.", "Our list of phases has no other structure of this formula, so none was compared."], "structure": {"cell": {"a": 4.24, "c": 10.34}, "sites": [["La", "2g", 0, 0.5, 0.2484], ["Ir", "1a", 0, 0, 0], ["Ir", "1b", 0.5, 0.5, 0], ["Ir", "2g", 0, 0.5, 0.6346], ["Cu", "1c", 0.5, 0.5, 0.5], ["Ga", "1d", 0, 0, 0.5], ["Ga", "2g", 0, 0.5, 0.8749]], "relaxed_in": "r²SCAN", "before_relaxation": {"source": "a calculated one from the Alexandria database", "space_group": "P-4m2", "cell": {"a": 4.253, "c": 10.497}, "sites": [["La", "2g", 0, 0.5, 0.2494], ["Ir", "1a", 0, 0, 0], ["Ir", "1b", 0.5, 0.5, 0], ["Ir", "2g", 0, 0.5, 0.6369], ["Cu", "1c", 0.5, 0.5, 0.5], ["Ga", "1d", 0, 0, 0.5], ["Ga", "2g", 0, 0.5, 0.8743]]}}, "values": {"formation_energy_eV_per_atom": -0.691, "energy_above_hull_meV_per_atom": 43, "cohesive_energy_eV_per_atom": 5.57, "band_gap_eV": 0.0, "states_at_fermi_level_per_eV_per_atom": 0.41, "unenhanced_sommerfeld_coefficient_mJ_per_K2_per_mol_of_atoms": 0.97, "density_g_per_cm3": 11.78, "volume_Å3_per_atom": 18.59, "magnetic_order": "none", "formation_energy_with_spin_orbit_eV_per_atom": -0.676, "band_gap_with_spin_orbit_eV": 0.0, "states_at_fermi_level_with_spin_orbit_per_eV_per_atom": 0.38, "dimensions_of_bonding": 3, "is_polar": false, "nearest_neighbours_Å": {"Ir–Ga": 2.48, "Ir–Cu": 2.54, "La–Ir": 3.23}, "neighbours": {"La": "8 Ir (4 at 3.23 and 4 at 3.33 Å), 6 Ga (4 at 3.26 and 2 at 3.36 Å) and 2 Cu at 3.36 Å", "Ir1 and Ir2": "4 Ga at 2.48 Å, 4 Ir at 3.00 Å and 4 La at 3.33 Å [distorted cuboctahedron]", "Ir3": "3 Ga (1 at 2.48 and 2 at 2.54 Å), 2 Cu at 2.54 Å and 4 La at 3.23 Å", "Cu": "4 Ir at 2.54 Å, 4 Ga at 3.00 Å and 4 La at 3.36 Å [distorted cuboctahedron]", "Ga1": "4 Ir at 2.54 Å, 4 Cu at 3.00 Å and 4 La at 3.36 Å [distorted cuboctahedron]", "Ga2": "5 Ir at 2.48 Å and 4 La at 3.26 Å"}, "shortest_distances_of_other_pairs_Å": {"Ga–Ga": 3.96}, "lowest_mixture_of_other_formulas": [{"formula": "LaIr2Ga2", "space_group": "P4/nmm", "share_of_atoms": 0.75, "formation_energy_eV_per_atom": -0.823, "structure_is_from": "OQMD"}, {"formula": "LaIr2", "space_group": "Fd-3m", "share_of_atoms": 0.15, "formation_energy_eV_per_atom": -0.781, "structure_is_from": "the Materials Project"}, {"formula": "Cu", "share_of_atoms": 0.1}], "energy_above_that_mixture_meV_per_atom": 43}, "notes_on_the_results": {"notes": ["No lower state came from starting with parallel or opposed spins."]}, "run_times": {"relaxation_and_ground_state": ["The learned potential PET-MAD, first guess at the structure, which DFT may not use (10 atoms): 10 s on 4 vCPUs (AMD EPYC).", "Our DFT code, r²SCAN single point, 8 runs (10 atoms): from 13 s (196 k-points, light settings) to 44 s (196 k-points, spin-polarised, light settings) on 4 vCPUs (AMD EPYC), summing to 3.4 min.", "Our DFT code, r²SCAN single point, 4 runs (20 atoms, spin-polarised, light settings): from 28 s to 63 s (both of those: 98 k-points) on 16 vCPUs, summing to 2.6 min.", "Our DFT code, r²SCAN relaxation (10 atoms, 196 k-points, 5 steps): 38 s on 4 vCPUs (AMD EPYC).", "Our DFT code, r²SCAN single point with band energies (10 atoms, 256 k-points, bands at 126 k-points): 15 s on 16 vCPUs (AMD EPYC).", "Our DFT code, r²SCAN single point with density of states (10 atoms, 147 k-points, 1,176-point k-mesh for the density of states): 29 s on 4 vCPUs (AMD EPYC).", "Our DFT code, r²SCAN+SOC single point with density of states (10 atoms, 147 k-points, 1,176-point k-mesh for the density of states): 48 s on 16 vCPUs (AMD EPYC).", "Together these used 78 vCPU-minutes."]}}